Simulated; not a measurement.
{"formula": "CuFeO2", "space_group": "R-3m", "property": "magnetic ground state among collinear orders", "method": {"name": "r²SCAN+U (U = 2.5 eV on Fe)", "program": "dft", "known_error": "On oxides and halides with a U in our tests, it told rightly whether a magnet has a net moment or is an antiferromagnet in 158 of 184, missed measured ordered moments by 0.3 μB on average, and gave an order to 10 of 11 that really have none. Its competing phases and elements may have used any of our builds. Put on one zero, their energies agreed within 0.13 meV per atom in nine of ten, but about one magnetic run in fifty ended in another state."}, "notes": ["The moments are spins alone, and a site's is that within a sphere whose radius is about 0.4 of its atom's shortest bond.", "r²SCAN binds monovalent Cu in oxides too weakly against divalent Cu and the metal, by about 0.1 eV for each Cu atom in our test against measurement. So it makes Cu₂O unstable against CuO and Cu, though the real one is stable.", "In our tests on oxides, the gap in r²SCAN with a U missed measured ones by 0.5 eV on average, and was about as often too wide as too narrow."], "caution": "Some of these results are doubtful; see the notes after them.", "structure": {"cell": {"a": 3.04, "c": 17.134}, "sites": [["Cu", "3a", 0, 0, 0], ["Fe", "3b", 0, 0, 0.5], ["O", "6c", 0, 0, 0.1066]], "relaxed_in": "r²SCAN+U (U = 2.5 eV on Fe)", "starting_structure": "a guess, made by putting other elements into another crystal's structure, and relaxing or resizing it with learned potentials"}, "values": {"magnetic_order": "antiferromagnetic", "kind_of_order_is_decided_in_this_method": true, "net_moment_μB_per_formula_unit": 0.0, "site_moments_μB": {"Fe": [3.99, -3.99], "O": [0.26, -0.26, 0.09, -0.09]}, "list_of_orders": [{"order": "the ground state's order (spins opposed in 1/3 of the Fe–Fe pairs at 3.04 Å and 5/6 at 5.99 Å)", "energy_meV_per_magnetic_atom": -9.0}, {"order": "spins opposed in 1/3 of the Fe–Fe pairs at 3.04 Å and 2/3 at 5.99 Å", "energy_meV_per_magnetic_atom": -8.1}, {"order": "spins opposed in 1/3 of the Fe–Fe pairs at 3.04 Å and 1/3 at 5.99 Å", "energy_meV_per_magnetic_atom": -7.4}, {"order": "spins opposed in 1/3 of the Fe–Fe pairs at 3.04 Å and 1/6 at 5.99 Å", "energy_meV_per_magnetic_atom": -6.5}, {"order": "parallel spins", "energy_meV_per_magnetic_atom": 0}]}, "measured": ["The measured magnetic order of its Fe atoms is antiferromagnetic, collinear, with four sublattices, by neutron diffraction, on a single crystal, at low temperature (Petrenko et al., Physical Review B, 2000).", "The measured ordered moment of its Fe atoms is 4.4 μB, by neutron diffraction (quoted by Daou et al., arXiv:1711.07202, 2017).", "A real order can be non-collinear, or repeat over a longer distance than any of the few arrangements that are calculated.", "An ordered moment that is measured by neutrons includes the orbital part, and in an antiferromagnet is lowered by zero-point fluctuations of the spins, while a calculated one is the spin within a sphere.", "Measured: saturation moment per atom 1.25 μB (delafossite, rhombohedral, powder, in a saturating field, 8 K, pulsed-field magnetization)."], "ground_state": {"method": "r²SCAN+U", "program": "dft", "energy_above_hull_meV_per_atom": 12}, "notes_on_the_results": {"notes": ["By their coarse meshes of k-points, the list's energies can be several meV off.", "The crystal's relaxation began in space group C2/m with 4 atoms in the primitive cell, and ended within 0.03 Å of the higher symmetry of space group R-3m.", "Spins are opposed in 1/3 of the Fe–Fe pairs at 3.04 Å.", "This is the lowest state found from 11 collinear starts. The list's distances and energies, per Fe, are from rougher runs with fewer k-points, on the structure relaxed from parallel spins. With the two compared states relaxed and with the full k-points, this state lies 10.0 meV per Fe below parallel spins. The list leaves out further states, from −5.9 up.", "In its magnetic order, a distortion strains the crystal by up to 0.2%, which is averaged out in the structure that is given."]}}